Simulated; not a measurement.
{"title": "Electromigration: the electrons' wind on Al as it jumps into a vacancy of Ni5Al3", "method": "Plane-wave PAW DFT, at 570 eV with a Fermi–Dirac smearing of 0.1 eV and no spin–orbit coupling, in a cell of 128 sites at the cold lattice. r²SCAN relaxed this named jump's ends, from shaken starts, and its path, by a nudged elastic band of five images that also tried three routes to the side, and searched its start and top for lower electronic states. Other routes through the crystal weren't searched here. On a spline through that band, and with no further relaxation, 13 images (half of them by symmetry) gave self-consistent Hamiltonians on 4×4×4 k-points, which the program projected on s, p and d orbitals on 2×2×2. The highest energy is that of a parabola through the top three. The wind is from our own script, and not from that program. It sets each Hamiltonian into the infinite crystal, solves for the scattered waves at the Fermi level (broadened by 0.06 eV) to all orders, fills them as a current would with one relaxation time for all, and sums their work on the atom and its yielding neighbours. Between images it interpolates the Hamiltonians by a cubic, and takes more points of that wherever the force peaks. PBEsol, RPBE and LAK take the same path, scaled to each one's own volume of the crystal, and start from the same spin state. This is a jump in the bulk, whereas atoms in a thin line mostly move along its boundaries and faces. LAK's energies aren't given.", "our tests": "From cells of 64 sites to ones of 108 or 125, r²SCAN's K changed by 1 to 11% for the own atoms of Al, Cu and Mo, by 9 µΩ·cm (over half of a value near zero) for Rh's, and by 40% for Ni in NiAl. From about 100 sites to twice as many, it changed by 7% for that jump and by 4% for one of Al in CuAl2. Twice as many images changed it by 2% or less for Mn in Cu and Nb in Al3Nb, by 3 and 12 µΩ·cm (17% and nearly all, of values near zero) for Ir in IrAl and Rh in RhSi, and by 6 to 48% for Co in Cu, Rh, Ir, W and Co2Si, whose electronic state seems to switch on the way. A band of 11 images changed it by at most 5% in five crooked jumps, and twice the broadening raised Mo's by 11%. On unrelaxed jumps in PBEsol, a rough second route through the program's own linear response gave the force at the top within about 15% in Cu and Al and 35% in Mo. The single relaxation time is untested, and matters most where electrons and holes nearly cancel.", "lab check": "This method missed its lab check. Against 14 firmly measured effective charges times resistivities, nearly all in noble or simple metals, the main method had the wrong sign in 1 (sodium, whose cold cell distorted), and erred by a factor of 1.7 on average, with a wrong sign counted as tenfold. Against 14 less certain ones it had the wrong sign in 4, and the factor was 3.3. In transition metals its sign was wrong in 3 of 4. Most measurements include the direct force, and laboratories differ severalfold. We found none for Ru, Mo, Rh, Ir, W or a compound.", "host": {"formula": "Ni5Al3", "structure": "space group Cmmm", "space group": "Cmmm (65)", "a, b and c in r²SCAN, Å": [6.561, 7.413, 3.732]}, "jump": {"sites": "from the Al site 4j to another", "length, Å": 3.28, "in units of a, b and c": [0.0, -0.44, 0.0], "its path, in r²SCAN": "With its copies this jump leads only among a few sites, so it carries no matter by itself."}, "result": {"about": "K is the current's work over the whole jump, divided by the jump's length, the charge e and the current density. It's negative where the atom is pushed along the electrons' flow, towards the anode, and K over the metal's resistivity is the wind's part of this jump's effective charge Z*. The field's direct force isn't in it. An element's measured Z* combines all the jumps that carry it through the crystal, and a solute's also has the flow of vacancies around it.", "the wind's coefficient K, in µΩ·cm, for a current along the jump": {"r²SCAN": 113, "PBEsol": 102, "RPBE": 103, "LAK": 130}, "K with the Fermi level 0.05 eV lower and higher, in r²SCAN": [132, 97], "direction": "As calculated, with the current along the jump, the wind pushes it against the electrons' flow in each method, and their range is 25% of their mean. K's real sign may be the opposite, since this method often had the wrong sign against the few, uncertain measurements in transition metals.", "the size of its mean force at 10 MA/cm², in r²SCAN, eV/µm": 0.11, "the highest energy over the start, with no current, eV": {"r²SCAN": 3.17, "PBEsol": 3.09, "RPBE": 2.75}, "rates": {"about": "The common logarithm of (kT/h) exp(−E/kT), per second, for this jump once the vacancy is there, with the highest energy as E. The prefactor is assumed, so it may be a power of ten or two off. In our tests, larger cells changed such barriers by up to 7%, or by up to about 2.5 powers of ten at 105 °C.", "105 °C": {"r²SCAN": -29.4, "PBEsol": -28.3, "RPBE": -23.8}, "400 °C": {"r²SCAN": -10.6, "PBEsol": -10.0, "RPBE": -7.4}}}, "along the path, in r²SCAN": {"the atom's progress along the jump at each image, Å": [-0.01, 0.16, 0.37, 0.65, 0.97, 1.31, 1.64, 1.98, 2.31, 2.63, 2.91, 3.12, 3.29], "energy at each image, eV": [0.0, 0.14, 0.57, 1.33, 2.24, 2.92, 3.17, 2.92, 2.24, 1.33, 0.57, 0.14, 0.0], "K in each stretch between images, µΩ·cm": [106, 105, 97, 104, 119, 135, 135, 119, 104, 97, 105, 106], "its nearest atoms in r²SCAN, Å": {"at the start": ["2 Ni at 2.43", "6 Ni at 2.49", "2 Ni at 2.53", "2 Al at 2.78"], "at the top": ["2 Ni at 2.15", "2 Ni at 2.17"]}, "the whole defect's resistivity, µΩ·cm per at.%": {"by our script, with Ziman's formula, along the jump": {"at the start": 16.7, "at the middle image": 25.5}, "at the start, as a mean over directions": {"by that formula": 12.3, "by the program's own solver, in r²SCAN": 11.9}}}, "series": ["The electrons' wind on the host atoms in conductors for wiring"], "structures, in r²SCAN": {"crystal": {"primitive vectors, Å": [[0.0, 0.0, 3.7325], [3.2806, -3.7065, 0.0], [3.2806, 3.7065, 0.0]], "atoms, Å": ["Al 3.2806 0 0", "Al 3.2806 -2.067 1.8662", "Al 3.2806 2.067 1.8662", "Ni 0 0 0", "Ni 1.6403 1.8533 0", "Ni 1.6403 -1.8533 0", "Ni 1.8121 0 1.8662", "Ni 4.749 0 1.8662"], "supercell, in primitive vectors": [[2, 0, 2], [-2, 2, 0], [-2, 0, 2]]}, "the jump's two sites, Å": [[3.2806, -2.067, 1.8662], [3.2806, -5.346, 1.8662]], "the atom and its nearest at the start, from its first site": ["Al 0 0.008 0", "Ni 1.72 -1.703 0", "Ni -1.72 -1.703 0", "Ni 1.632 0.213 -1.866", "Ni -1.632 0.213 1.866", "Ni 1.632 0.213 1.866", "Ni -1.632 0.213 -1.866", "Ni 0 -1.662 -1.849", "Ni 0 -1.662 1.849", "Ni -1.472 2.071 0.001", "Ni 1.472 2.071 0", "Al 0 2.074 1.867", "Al 0 2.074 -1.867", "Al 3.256 0.404 0", "Al -3.256 0.404 0", "Al 0 -0.011 3.722", "Al 0 -0.011 -3.722", "Al 3.256 -1.645 1.847", "Al -3.256 -1.644 -1.847", "Al 3.257 -1.644 -1.847", "Al -3.257 -1.644 1.847"], "the atom and its nearest at the top, from its first site": ["Al 0 -1.64 0", "Ni 2.153 -1.639 0", "Ni -2.153 -1.64 0", "Ni 0 -1.639 -2.169", "Ni 0 -1.639 2.169", "Ni 1.654 -3.438 1.843", "Ni -1.654 -3.438 -1.843", "Ni 1.654 0.16 -1.843", "Ni 1.654 -3.438 -1.844", "Ni -1.654 0.16 1.843", "Ni -1.654 -3.439 1.843", "Ni 1.654 0.159 1.843", "Ni -1.654 0.159 -1.843", "Al 3.371 -1.639 -1.928", "Al -3.371 -1.64 1.928", "Al 3.371 -1.639 1.927", "Al -3.371 -1.64 -1.927", "Al 3.33 -3.715 0", "Al -3.331 -3.715 0", "Al -3.33 0.436 0", "Al 3.331 0.436 0"]}, "run_times": ["r²SCAN relaxation of the perfect crystal (8 atoms): 43 s on 8 vCPUs (Intel Xeon).", "r²SCAN relaxations and nudged elastic band in the DFT code (127 atoms): 5,879 s on 16 vCPUs (Intel Xeon 6975P-C).", "r²SCAN single points along a jump, with their models in local orbitals, in the DFT code (127 atoms): 2,564 s on 32 vCPUs (Intel Xeon).", "PBEsol stresses of the perfect crystal, for its volume, in the DFT code (8 atoms): 118 s on 8 vCPUs (Intel Xeon).", "PBEsol single points along a jump, with their models in local orbitals, in the DFT code (127 atoms): 3,577 s on 32 vCPUs (Intel Xeon).", "RPBE stresses of the perfect crystal, for its volume, in the DFT code (8 atoms): 117 s on 8 vCPUs (Intel Xeon).", "RPBE single points along a jump, with their models in local orbitals, in the DFT code (127 atoms): 1,183 s on 32 vCPUs (AMD EPYC).", "LAK stresses of the perfect crystal, for its volume, in the DFT code (8 atoms): 35 s on 8 vCPUs (AMD EPYC).", "LAK single points along a jump, with their models in local orbitals, in the DFT code (127 atoms): 1,614 s on 32 vCPUs (AMD EPYC).", "r²SCAN residual resistivity in the DFT code (127 atoms): 330 s on 16 vCPUs (Intel Xeon 6975P-C)."]}